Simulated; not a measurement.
{"step": "As–H → bare As + H on a nearby anion", "site": "a dangling bond on As, backed by two Ga and one In", "place": "1.1 Å into the In₀.₅Ga₀.₅As from interface 2, the lower (110) face of In₀.₅Ga₀.₅As under Al₂O₃", "stack": "Al₂O₃ on In₀.₅Ga₀.₅As(110)", "series": ["the step X–H → bare X + H on a nearby anion (X is the site's own atom), at the dangling bonds in a stack of Al₂O₃ on In₀.₅Ga₀.₅As(110)"], "model": "The clean cell has 262 atoms and is 11.8 × 12.5 Å in the plane. It repeats 18 Å of In₀.₅Ga₀.₅As and 12 Å of amorphous Al₂O₃, with no vacuum. The cell is a periodic stack of 18 Å of In₀.₅Ga₀.₅As(110), at its own r²SCAN lattice in the plane, and 12 Å of amorphous Al₂O₃, of about 3.2 g/cm³. The alloy is ordered, with In and Ga in alternate (110) planes, and Ga in the outer ones. The channel's two faces have 8 Ga–O, 4 As–Al, 2 Ga–H and 2 As–H bonds. The film has just enough oxygen to close every shell. The learned potentials NEP89 and PET-MAD melted the film and cooled it over about 110 ps, with restraints that kept the faces' chosen bonds, the layers and a small dipole, and kept it from crystallising. It was chosen from several such quenches for a clean gap and a weak field in the channel, in r²SCAN. r²SCAN made and undid 12 defects in it, to let it settle, and relaxed its atoms and its period. A real interface has many local structures, and this is only one model. Its faces' As was allowed to bond to the film's metal but not to O, which sets a large dipole. Six As and two Ga atoms there are threefold. In HSE06 the film's bands, and probably its defects' levels with them, lie 1.5 eV lower against the channel than on a cation-terminated (001) face, and the barrier for electrons is 1.2 eV in place of 2.8. Measured barriers are nearer the latter.", "method": "Plane-wave PAW DFT in our DFT code, with waves that fade out about a cutoff of 510 eV and end at 561, the one k-point (¼, ¼, ¼) and 0.01 eV of Gaussian smearing. A model of springs sketched routes for this step, with its possible partners and the sides from which they meet. PET-MAD and another learned potential followed those, and proposed 2 routes. The meta-GGA r²SCAN took a single point at each one's top, and relaxed the ends of each, with all atoms free in a fixed lattice. It ran a climbing-image nudged elastic band of five inner images on 2 of them, and the one with about the lowest top is given, with a preference for the named bonds and for low ends. The screened hybrid HSE06 then relaxed that route's ends and band again. The values in the double range-separated hybrid HISS are single points on HSE06's structures. The values in the GGA RPBE are single points on r²SCAN's structures. The periodic images of each stage's fitted dipole are removed by this study's own model of layered dielectrics. Every functional's start, top and end were solved with a search for lower electronic states. This is one step at one site of one model, and another mechanism can be lower. The energies have no vibrations, tunnelling or temperature.", "known_errors": "Against 10 measured activation energies of H₂'s reaction with dangling bonds and of the H's loss, with zero-point terms, HSE06 was 0.35 eV off on average (16% of their size). That missed our marks, but beat predicting no change between like cases. The others' mean misses were: HISS 0.36 eV (17%), r²SCAN 0.39 eV (18%). At the Si and Ge of a channel, its barriers counted from H₂ in the gas were on average 0.33 eV too low (21%), and its energies to free an H atom 0.48 eV too high (18%). Some of the measured barriers count from H₂ dissolved in the oxide, which could move that first error by 0.1 eV (6%) either way. Those are all in Si, SiGe, SiC or SiO₂, and no other material's, passivant's or step's energy was checked. In 162 cases drawn at random, a wider search from another seed found a top over 0.1 eV lower in r²SCAN for 11, by up to 1.05 eV (65% of its barrier). In 124 cases, VASP's r²SCAN barrier on the same structures differed by 0.01 eV on average (0.9%).", "notes": ["In HSE06 and r²SCAN the program warned that an end may lie above its minimum, which would make the barrier from it too low.", "In HSE06 the path from the end has to climb at least 1.22 eV out of a well past the top, which is more than its barrier. So no rate is given that way.", "In HSE06 the path passes a well of at least 1.22 eV, so it is more than one step, and only one of its tops was climbed.", "In HSE06 the path dips at least 0.42 eV under its start on that side of the top, so the barrier from that dip is higher.", "In r²SCAN the path from the end has to climb at least 1.08 eV out of a well past the top, which is more than its barrier. So no rate is given that way.", "In r²SCAN the path passes a well of at least 1.08 eV, so it is more than one step, and only one of its tops was climbed.", "In r²SCAN the path dips at least 0.41 eV under its start on that side of the top, so the barrier from that dip is higher."], "conventions": "The reaction energy is the end's less the start's. Each is this route's own local minimum, with the reactants or the products side by side, and their lowest form can lie well under it. Atoms keep their numbers in the clean stack, but for added ones and the site's own H, which follow those, and z runs across the layers. Each near atom is given in one periodic image, so a bond may cross the cell's edge. An IAO charge is an atom's charge in our DFT code's intrinsic atomic orbitals.", "bonds_in_HSE06": {"broken": ["Ga8–O170", "As9–H263"], "formed": ["O140–Al152", "O170–H263"]}, "barrier_eV": {"HSE06": 0.91, "HISS": 0.95, "r²SCAN": 0.89, "RPBE": 0.96}, "reverse_barrier_eV": {"HSE06": 0.84, "HISS": 0.94, "r²SCAN": 0.72, "RPBE": 0.63}, "reaction_energy_eV": {"HSE06": 0.06, "HISS": 0.01, "r²SCAN": 0.17, "RPBE": 0.33}, "agreement_of_the_functionals": {"spread_of_the_barrier": "0.07 eV, or 8% of HSE06's barrier", "all_give_the_reaction_energy_one_sign": true}, "paths": {"HSE06": {"distance_along_it_angstrom": [0.0, 1.68, 3.08, 4.61, 6.0, 7.84, 8.95], "uncorrected_energy_eV": [0.0, 0.63, 0.8, -0.42, -0.26, 0.91, 0.06], "lengths_angstrom": {"Ga8–O170": [2.14, 2.05, 2.11, 2.15, 2.85, 3.14, 3.32], "As9–H263": [1.52, 1.57, 1.56, 1.5, 1.49, 1.63, 2.3], "O140–Al152": [2.67, 2.71, 2.67, 2.66, 2.54, 2.3, 2.03], "O170–H263": [3.64, 2.87, 2.59, 3.59, 3.3, 1.51, 0.98]}}, "r²SCAN": {"distance_along_it_angstrom": [0.0, 1.63, 3.19, 4.59, 6.21, 7.8, 8.88], "uncorrected_energy_eV": [0.0, 0.59, 0.68, -0.41, -0.13, 0.89, 0.18], "lengths_angstrom": {"Ga8–O170": [2.13, 2.06, 2.14, 2.14, 2.86, 3.11, 3.3], "As9–H263": [1.51, 1.57, 1.52, 1.5, 1.49, 1.63, 2.28], "O140–Al152": [2.69, 2.73, 2.68, 2.69, 2.57, 2.38, 2.05], "O170–H263": [3.62, 2.8, 2.65, 3.62, 3.04, 1.53, 0.99]}}}, "hydrogen's_vibrations_in_r²SCAN": {"moving_atoms_with_all_others_held": ["H263"], "harmonic_modes_per_cm": {"start": [577, 611, 2162], "top": ["589i", 832, 1229], "end": [463, 1002, 3083]}, "zero_point_energy_to_add_eV": {"barrier": {"H": -0.08, "D": -0.057}, "reverse_barrier": {"H": -0.154, "D": -0.109}, "reaction_energy": {"H": 0.074, "D": 0.053}}}, "electrons_in_HSE06": {"gap of In₀.₅Ga₀.₅As, eV": 0.52, "start": {"iao_charges": {"H263": 0.04, "As9": -0.12, "O170": -0.86}}, "top": {"iao_charges": {"H263": 0.17, "As9": -0.22, "O170": -0.89}}, "end": {"iao_charges": {"H263": 0.37, "As9": -0.28, "O170": -0.78}}}, "ends_in_HSE06": {"start": [{"atom": "H263", "bonds_angstrom": {"As9": 1.518}}, {"atom": "As9", "bonds_angstrom": {"H263": 1.518, "Ga8": 2.476, "Ga10": 2.557, "In19": 2.667}, "bond_angles_degrees": [76.3, 77.6, 78.2, 113.0, 113.7, 119.3]}, {"atom": "O170", "bonds_angstrom": {"Al253": 1.746, "Al152": 1.831, "Ga8": 2.137}, "bond_angles_degrees": [108.6, 111.8, 132.8]}], "end": [{"atom": "H263", "bonds_angstrom": {"O170": 0.983}}, {"atom": "As9", "bonds_angstrom": {"Ga8": 2.455, "Ga10": 2.555, "In19": 2.654}, "bond_angles_degrees": [88.8, 100.5, 119.6]}, {"atom": "O170", "bonds_angstrom": {"H263": 0.983, "Al253": 1.78, "Al152": 1.877}, "bond_angles_degrees": [108.5, 113.9, 120.3]}]}, "near_atoms_in_HSE06_angstrom": {"start": {"H263": [-0.27, -0.79, 2.64], "O170": [1.38, 0.39, -0.38], "As9": [-1.09, -0.81, 1.36], "Ga8": [0.23, 1.28, 1.19], "O133": [-0.25, -1.31, -1.9], "Al152": [1.4, -1.3, -1.1], "Al143": [-1.4, 0.02, -2.15], "O119": [-1.28, 1.67, -1.6], "Al253": [1.77, 1.53, -1.64], "Ga10": [0.11, -3.06, 1.27], "O151": [0.76, 1.09, -2.99], "O121": [1.26, -2.97, -0.39], "O228": [-3.03, -0.45, -1.58], "O181": [1.08, 3.18, -1.56], "O191": [3.03, -1.32, -1.91], "As20": [1.66, 1.41, 3.16], "In19": [-2.99, -0.68, 3.24], "O178": [3.47, 1.66, -2.05], "O140": [1.45, -2.46, -3.5], "As22": [1.62, -2.83, 3.18], "Al131": [4.29, 0.0, -2.05], "As3": [4.65, -0.63, 0.85], "As31": [-1.23, -0.68, 5.2], "Ga36": [0.16, -2.76, 5.19]}, "top, those over 0.1 Å from the start": {"H263": [0.0, 0.0, 0.0], "O170": [1.4, 0.13, -0.56], "As9": [-1.06, -0.57, 1.11], "Ga8": [-0.04, 1.55, 1.83], "O133": [-0.3, -1.4, -1.98], "Al152": [1.44, -1.46, -1.37], "Ga10": [0.15, -2.8, 1.29], "O191": [3.15, -1.47, -1.95], "As20": [1.77, 1.59, 3.37], "In19": [-2.89, -0.52, 3.15], "As22": [1.68, -2.7, 3.19], "As3": [4.67, -0.49, 0.84], "As31": [-1.15, -0.56, 5.13], "Ga36": [0.23, -2.66, 5.19]}, "end, those over 0.1 Å from the start": {"H263": [0.87, 0.08, 0.08], "O170": [1.56, 0.07, -0.61], "As9": [-1.19, -0.51, 0.93], "Ga8": [-0.2, 1.58, 1.77], "O133": [-0.3, -1.38, -1.98], "Al152": [1.47, -1.56, -1.53], "Al143": [-1.43, -0.02, -2.06], "Ga10": [0.07, -2.72, 1.24], "O121": [1.25, -3.01, -0.49], "O228": [-3.1, -0.49, -1.65], "O191": [3.22, -1.48, -1.96], "As20": [1.66, 1.59, 3.29], "In19": [-2.76, -0.55, 3.07], "O140": [1.48, -2.45, -3.36], "As22": [1.61, -2.66, 3.15], "As3": [4.66, -0.49, 0.85], "As31": [-1.18, -0.56, 5.18], "Ga36": [0.2, -2.64, 5.19]}}, "other_routes_in_r²SCAN": ["Its top lies 0.01 eV over the given one's."], "run_times": ["r²SCAN relaxation in our DFT code (262 atoms): 150 s on 16 vCPUs (AMD EPYC).", "r²SCAN single point with a search for lower states in our DFT code (262 atoms): 126 s on 32 vCPUs (AMD EPYC).", "sketches of the reaction's routes from a model of springs: 5 s on 2 vCPUs (AMD EPYC).", "searches for saddles and their ends with a learned potential, and not DFT (262 atoms): 35 s on one shared H100.", "r²SCAN single point in our DFT code, 2 runs (262 atoms): 101 s each on 16 vCPUs (AMD EPYC).", "r²SCAN relaxation of a reaction's end in our DFT code, 4 runs (262 atoms): 133 to 283 s each on 16 vCPUs (AMD EPYC, Intel Xeon).", "search of the reaction's routes with the learned potential PET-MAD (262 atoms): 1,176 s on 16 vCPUs (AMD EPYC).", "r²SCAN elastic band in our DFT code, 2 runs (262 atoms): 59 to 62 s each on one H100.", "r²SCAN relaxation of a reaction's end in our DFT code, 2 runs (262 atoms): 11 to 13 s each on one H100.", "r²SCAN single point with a search for lower states in our DFT code, 3 runs (262 atoms): 15 to 20 s each on one H100.", "HSE06 relaxation in our DFT code (262 atoms): 30 s on one H200.", "HSE06 single point with a search for lower states in our DFT code (262 atoms): 59 s on one H200.", "HSE06 relaxation of a reaction's end in our DFT code, 2 runs (262 atoms): 20 to 22 s each on one H100.", "HSE06 elastic band in our DFT code (262 atoms): 176 s on one H100.", "HSE06 single point with a search for lower states in our DFT code, 3 runs (262 atoms): 55 to 56 s each on one H100.", "HISS single point with a search for lower states in our DFT code, 4 runs (262 atoms): 70 to 85 s each on one H100.", "RPBE single point with a search for lower states in our DFT code, 3 runs (262 atoms): 13 to 14 s each on one H100.", "RPBE single point with a search for lower states in our DFT code (262 atoms): 272 s on 32 vCPUs (Intel Xeon).", "r²SCAN displacements of hydrogen in our DFT code, 3 runs (262 atoms): 435 to 499 s each on 16 vCPUs (AMD EPYC 9755, Intel Xeon 6975P-C)."]}